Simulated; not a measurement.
{"formula": "Rb2KIrH6", "space_group": "Fm-3m", "property": "Mössbauer parameters", "of": {"nucleus": "193Ir"}, "method": {"name": "r²SCAN", "program": "dft", "known_error": "In our tests its isomer shifts missed 7 measured ones by 0.12 mm/s on average, of a range of 2.5, but none was in an alloy."}, "notes": ["The parameters are for atoms at rest. They are calculated with harder PAW data than usual. Velocities are for the γ ray of 73 keV.", "The isomer shift is against Ir metal, from the density at the nucleus by a straight line that is fitted to the measured shifts of 7 sites. So few sites make the known error itself unsure, and five of them are complex ions, which we calculated in salts of our own choice.", "The values leave out spin–orbit coupling.", "The remaining notes are on the crystal's structure and ground state.", "The gap in r²SCAN is typically 20 to 30% too narrow, by our tests.", "With spin–orbit coupling a gap in r²SCAN is usually too narrow, so it needn't be nearer the real one than the gap without."], "structure": {"cell": {"a": 8.547}, "sites": [["Rb", "8c", 0.25, 0.25, 0.25], ["K", "4a", 0, 0, 0], ["Ir", "4b", 0.5, 0.5, 0.5], ["H", "24e", 0.3036, 0, 0]], "relaxed_in": "r²SCAN", "starting_structure": "a calculated one from the Alexandria database"}, "values": {"sites": {"Ir": {"isomer_shift_mm_per_s": -0.03, "quadrupole_splitting_mm_per_s": 0}}}, "ground_state": {"method": "r²SCAN", "program": "dft", "energy_above_hull_meV_per_atom": 0, "magnetic_order": "none"}, "notes_on_the_results": {"notes": ["By Löwdin's projections, Ir's d orbitals hold 8.15 electrons. These counts move charge from anions to cations, so they compare only between sites with like neighbours, and to about 0.03 electron."]}, "run_times": {"this_property": ["r²SCAN single point with electric field gradients (10 atoms, 6×6×6 k-mesh, 800 eV cutoff): 13 s on 4 vCPUs (Intel Xeon).", "r²SCAN single point (10 atoms, 6×6×6 k-mesh): 7 s on 4 vCPUs (Intel Xeon).", "Together these used 80 vCPU-seconds."]}}